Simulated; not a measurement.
{"formula": "Ba2YCr3O8", "space_group": "P4/mmm", "property": "electric field gradients and quadrupole couplings", "method": {"name": "r²SCAN+U (U = 1 eV on Cr)", "program": "dft", "known_error": "In our tests on 74 crystals, none a known magnet or with a U, 83 quadrupole couplings lay typically 10% from the measured ones, but small ones can be far off, and in four salts with nearly degenerate d orbitals Fe's Mössbauer splittings were mostly 1.6 to 3 times too large."}, "notes": ["The gradients are for atoms at rest. Vzz is the tensor's principal value of largest size. A coupling is the size of eQVzz/h, for the isotope's tabulated quadrupole moment Q (Stone, IAEA, INDC(NDS)-0833, 2021). A site's number counts its element's sites in the structure's order.", "The gradients are those of the magnetic state, whose order, uneven filling of the orbitals or slight distortion can give a site a gradient or an asymmetry that the structure's symmetry forbids. Where it makes a site's atoms differ, the largest is given. An NQR line leaves out the hyperfine field of that order, which would split it.", "The remaining notes are on the crystal's structure and ground state.", "r²SCAN+U can choose the wrong magnetic order, or give one to a crystal that really has none."], "caution": "Some of these results are doubtful; see the notes after them.", "structure": {"cell": {"a": 3.92, "c": 11.508}, "sites": [["Ba", "2g", 0, 0, 0.3356], ["Y", "1a", 0, 0, 0], ["Cr", "1d", 0.5, 0.5, 0.5], ["Cr", "2h", 0.5, 0.5, 0.1588], ["O", "2e", 0, 0.5, 0.5], ["O", "2h", 0.5, 0.5, 0.3209], ["O", "4i", 0, 0.5, 0.1219]], "relaxed_in": "r²SCAN+U (U = 1 eV on Cr)", "starting_structure": "a calculated one from the Materials Project"}, "values": {"sites": {"Ba": {"Vzz_1e21_V_per_m2": 7.39, "asymmetry": 0.0, "isotope": "137Ba", "quadrupole_coupling_size_MHz": 42.2, "highest_NQR_line_MHz": 21.1}, "Y": {"Vzz_1e21_V_per_m2": -0.73, "asymmetry": 0.0}, "Cr1": {"Vzz_1e21_V_per_m2": 4.13, "asymmetry": 0.0, "isotope": "53Cr", "quadrupole_coupling_size_MHz": 15.0, "highest_NQR_line_MHz": 7.48}, "Cr2": {"Vzz_1e21_V_per_m2": 3.53, "asymmetry": 0.0, "isotope": "53Cr", "quadrupole_coupling_size_MHz": 12.8, "highest_NQR_line_MHz": 6.41}, "O1": {"Vzz_1e21_V_per_m2": 6.82, "asymmetry": 0.12, "Vzz_axis": "at right angles to c (towards a neighbouring Cr)", "isotope": "17O", "quadrupole_coupling_size_MHz": 4.22, "highest_NQR_line_MHz": 1.26}, "O2": {"Vzz_1e21_V_per_m2": 9.01, "asymmetry": 0.0, "Vzz_axis": "along c (towards a neighbouring Cr)", "isotope": "17O", "quadrupole_coupling_size_MHz": 5.58, "highest_NQR_line_MHz": 1.67}, "O3": {"Vzz_1e21_V_per_m2": 4.86, "asymmetry": 0.84, "Vzz_axis": "at right angles to c", "isotope": "17O", "quadrupole_coupling_size_MHz": 3.01, "highest_NQR_line_MHz": 0.817}}}, "ground_state": {"method": "r²SCAN+U", "program": "dft", "energy_above_hull_meV_per_atom": 80, "magnetic_order": "ferrimagnetic"}, "notes_on_the_results": {"notes": ["By Löwdin's projections, O1's p orbital along the axis of Vzz holds 1.57 electrons, and the two across it 1.71 each on average; O2's p orbital along the axis of Vzz holds 1.52 electrons, and the two across it 1.73 each on average; O3's p orbital along the axis of Vzz holds 1.62 electrons, and the two across it 1.71 each on average. These counts move charge from anions to cations, so they compare only between sites with like neighbours, and to about 0.03 electron. In our tests such counts followed large changes of a gradient, but not always those of about 10%.", "At Ba, Y, Cr1 and Cr2, a coarser mesh of k-points may change the gradient by up to a quarter, or by 0.04 × 10²¹ V/m² where it is small.", "Where the asymmetry is near 1, Vzz's sign and axis say little.", "The remaining notes are on the crystal's structure and ground state.", "The electrons with a U may settle in several states, and this is the lowest that a search found in this cell.", "The crystal comes out as a metal with its U, which suits insulators: a U favours moments, and an order of charges or orbitals that would open a gap can be missed."]}, "run_times": {"this_property": ["r²SCAN+U single point with electric field gradients, 2 runs (14 atoms, spin-polarised): 22 s (486 k-points) and 61 s (1,024 k-points) on 16 vCPUs (Intel Xeon).", "r²SCAN+U single point (14 atoms, 600 k-points, spin-polarised): 38 s on 16 vCPUs (Intel Xeon).", "Together these used 32 vCPU-minutes."]}}